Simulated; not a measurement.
{"series": "HfO2 with 2n Y on cation sites and n anion vacancies, in a cell of 32 formula units, as a (111) film at 0% strain", "what_changes": "the number n", "about": "These values are gathered from the members' own records, and the series may have further members that aren't given here. A pair of members is compared in the methods that have both. The methods disagree on it if two put it in opposite orders, each by more than any stated margin, and it's otherwise too close to tell if one is within that margin. Signs are counted likewise. A percentage is null where the mean size is within the margin. Agreement between methods doesn't show that they're right.", "quantities": [{"quantity": "the monoclinic (P2₁/c) phase's energy over that of the polar phase in the film's named orientation, in meV per formula unit", "methods_and_checks": ["DFT, from structures that the learned potential PET-MAD proposed. Each semilocal functional has its own relaxations, and any other method is a single point on those of r²SCAN+rVV10. A film is a bulk cell, strained from its own composition's stress-free polar phase. This phase takes its lowest orientation on that plane in r²SCAN+rVV10, while the polar one that it's set against isn't turned. The other methods mostly keep that orientation, which needn't be their lowest. The nearest checks against measurements follow, for r²SCAN+rVV10. The tetragonal phase's energy over the monoclinic's at 0 K, against the heats of that change in hot HfO2 and ZrO2: 28% too high on 2 values (mark 30%); the change is 98% off. This missed our marks. Whether the dopants with which one lab found a high remanent polarisation (Y, La, Sr, Ba, Nd, Sm and Er) favour polar over monoclinic HfO2, at 6.25%, more than those with a low one (Al, Ga, In, Mg, Co and Ni): 42 of 42 pairs go the right way. This met our marks. The order within either group wasn't tested. Which way HfO2's phases move with more Y, Sr, Ba, Mg or Ce, against experiment: 5 of 6 go the right way. This met our marks. The wrong one is Mg's."]}, {"quantity": "the tetragonal (P4₂/nmc) phase's energy over that of the polar phase in the film's named orientation, in meV per formula unit", "methods_and_checks": ["DFT, from structures that the learned potential PET-MAD proposed. Each semilocal functional has its own relaxations, and any other method is a single point on those of r²SCAN+rVV10. A film is a bulk cell, strained from its own composition's stress-free polar phase. This phase takes its lowest orientation on that plane in r²SCAN+rVV10, while the polar one that it's set against isn't turned. The other methods mostly keep that orientation, which needn't be their lowest. The nearest checks against measurements follow, for r²SCAN+rVV10. The tetragonal phase's energy over the monoclinic's at 0 K, against the heats of that change in hot HfO2 and ZrO2: 28% too high on 2 values (mark 30%); the change is 98% off. This missed our marks. Whether the dopants with which one lab found a high remanent polarisation (Y, La, Sr, Ba, Nd, Sm and Er) favour polar over monoclinic HfO2, at 6.25%, more than those with a low one (Al, Ga, In, Mg, Co and Ni): 42 of 42 pairs go the right way. This met our marks. The order within either group wasn't tested. Which way HfO2's phases move with more Y, Sr, Ba, Mg or Ce, against experiment: 5 of 6 go the right way. This met our marks. The wrong one is Mg's."], "members": [{"member": "n = 0 (Hf32O64)", "r²SCAN+rVV10": 81.8, "r²SCAN": 83.0, "PBEsol": 75.9, "LDA": 69.6, "HSE06": 77.7}, {"member": "n = 1 (Hf30Y2O63)", "r²SCAN+rVV10": 40.3, "r²SCAN": 41.5, "PBEsol": 36.6, "LDA": 28.4, "HSE06": 38.6}, {"member": "n = 2 (Hf28Y4O62)", "note": "Its own record lists a doubt. The cell that is listed as tetragonal is so only on average. It has distorted with the cell's own period, and only 57% of the Hf and Zr that could have eight bonds keep them. An undistorted tetragonal phase would lie higher.", "r²SCAN": 0.2, "PBEsol": -6.0, "LDA": -18.5, "HSE06": -4.6}]}, {"quantity": "the best-oriented polar phase's energy over that of the polar phase in the film's named orientation, in meV per formula unit", "methods_and_checks": ["DFT, from structures that the learned potential PET-MAD proposed. Each semilocal functional has its own relaxations, and any other method is a single point on those of r²SCAN+rVV10. A film is a bulk cell, strained from its own composition's stress-free polar phase. This phase takes its lowest orientation on that plane in r²SCAN+rVV10, while the polar one that it's set against isn't turned. The other methods mostly keep that orientation, which needn't be their lowest. The nearest checks against measurements follow, for r²SCAN+rVV10. The tetragonal phase's energy over the monoclinic's at 0 K, against the heats of that change in hot HfO2 and ZrO2: 28% too high on 2 values (mark 30%); the change is 98% off. This missed our marks. Whether the dopants with which one lab found a high remanent polarisation (Y, La, Sr, Ba, Nd, Sm and Er) favour polar over monoclinic HfO2, at 6.25%, more than those with a low one (Al, Ga, In, Mg, Co and Ni): 42 of 42 pairs go the right way. This met our marks. The order within either group wasn't tested. Which way HfO2's phases move with more Y, Sr, Ba, Mg or Ce, against experiment: 5 of 6 go the right way. This met our marks. The wrong one is Mg's."], "members": [{"member": "n = 0 (Hf32O64)", "r²SCAN+rVV10": 0.0, "r²SCAN": 0.0, "PBEsol": 0.0, "LDA": 0.0, "HSE06": 0.0}, {"member": "n = 1 (Hf30Y2O63)", "r²SCAN+rVV10": 0.0, "r²SCAN": 0.0, "PBEsol": 0.0, "LDA": 0.0, "HSE06": 0.0}, {"member": "n = 2 (Hf28Y4O62)", "r²SCAN+rVV10": 0.0, "r²SCAN": 0.0, "PBEsol": 0.0, "LDA": 0.0, "HSE06": 0.0}], "agreement": {"margin": 2.0, "all methods": {"on_each_member's_sign": {"agree": 0, "disagree": 0, "too_close_to_tell": 3}, "on_each_pair's_order": {"agree": 0, "disagree": 0, "too_close_to_tell": 3}}, "r²SCAN against r²SCAN+rVV10": {"on_each_member's_sign": {"agree": 0, "disagree": 0, "too_close_to_tell": 3}, "on_each_pair's_order": {"agree": 0, "disagree": 0, "too_close_to_tell": 3}, "mean_difference": 0.0, "mean_absolute_difference_as_percent_of_the_mean_size": null, "mean_absolute_difference_in_changes_between_members_as_percent_of_their_mean_size": null}, "PBEsol against r²SCAN+rVV10": {"on_each_member's_sign": {"agree": 0, "disagree": 0, "too_close_to_tell": 3}, "on_each_pair's_order": {"agree": 0, "disagree": 0, "too_close_to_tell": 3}, "mean_difference": 0.0, "mean_absolute_difference_as_percent_of_the_mean_size": null, "mean_absolute_difference_in_changes_between_members_as_percent_of_their_mean_size": null}, "LDA against r²SCAN+rVV10": {"on_each_member's_sign": {"agree": 0, "disagree": 0, "too_close_to_tell": 3}, "on_each_pair's_order": {"agree": 0, "disagree": 0, "too_close_to_tell": 3}, "mean_difference": 0.0, "mean_absolute_difference_as_percent_of_the_mean_size": null, "mean_absolute_difference_in_changes_between_members_as_percent_of_their_mean_size": null}, "HSE06 against r²SCAN+rVV10": {"on_each_member's_sign": {"agree": 0, "disagree": 0, "too_close_to_tell": 3}, "on_each_pair's_order": {"agree": 0, "disagree": 0, "too_close_to_tell": 3}, "mean_difference": 0.0, "mean_absolute_difference_as_percent_of_the_mean_size": null, "mean_absolute_difference_in_changes_between_members_as_percent_of_their_mean_size": null}}}, {"quantity": "the polar phase's gap, in eV", "methods_and_checks": ["DFT, from structures that the learned potential PET-MAD proposed. Each semilocal functional has its own relaxations, and any other method is a single point on those of r²SCAN+rVV10. A film is a bulk cell, strained from its own composition's stress-free polar phase. The gap counts a defect's level. The nearest checks against measurements follow. The HSE06 gap, against a film of Hf0.5Zr0.5O2: 6% too high on 1 value (mark 10%). This met our marks."], "members": [{"member": "n = 0 (Hf32O64)", "r²SCAN+rVV10": 4.98, "r²SCAN": 4.98, "PBEsol": 4.38, "LDA": 4.37, "HSE06": 6.14}, {"member": "n = 1 (Hf30Y2O63)", "r²SCAN+rVV10": 3.82, "r²SCAN": 3.91, "PBEsol": 3.42, "LDA": 3.38, "HSE06": 4.94}, {"member": "n = 2 (Hf28Y4O62)", "r²SCAN+rVV10": 4.28, "r²SCAN": 4.33, "PBEsol": 3.83, "LDA": 3.83, "HSE06": 5.42}], "agreement": {"margin": 0.03, "all methods": {"on_each_member's_sign": {"agree": 3, "disagree": 0}, "on_each_pair's_order": {"agree": 3, "disagree": 0}}, "r²SCAN against r²SCAN+rVV10": {"on_each_member's_sign": {"agree": 3, "disagree": 0}, "on_each_pair's_order": {"agree": 3, "disagree": 0}, "mean_difference": 0.0467, "mean_absolute_difference_as_percent_of_the_mean_size": 1.1, "mean_absolute_difference_in_changes_between_members_as_percent_of_their_mean_size": 7.8}, "PBEsol against r²SCAN+rVV10": {"on_each_member's_sign": {"agree": 3, "disagree": 0}, "on_each_pair's_order": {"agree": 3, "disagree": 0}, "mean_difference": -0.483, "mean_absolute_difference_as_percent_of_the_mean_size": 11.1, "mean_absolute_difference_in_changes_between_members_as_percent_of_their_mean_size": 17.2}, "LDA against r²SCAN+rVV10": {"on_each_member's_sign": {"agree": 3, "disagree": 0}, "on_each_pair's_order": {"agree": 3, "disagree": 0}, "mean_difference": -0.5, "mean_absolute_difference_as_percent_of_the_mean_size": 11.5, "mean_absolute_difference_in_changes_between_members_as_percent_of_their_mean_size": 14.7}, "HSE06 against r²SCAN+rVV10": {"on_each_member's_sign": {"agree": 3, "disagree": 0}, "on_each_pair's_order": {"agree": 3, "disagree": 0}, "mean_difference": 1.14, "mean_absolute_difference_as_percent_of_the_mean_size": 26.1, "mean_absolute_difference_in_changes_between_members_as_percent_of_their_mean_size": 3.4}}}, {"quantity": "the barrier to uniform reversal by the tetragonal structure, in meV per formula unit", "methods_and_checks": ["DFT, from structures that the learned potential PET-MAD proposed. Each semilocal functional has its own relaxations, and any other method is a single point on those of r²SCAN+rVV10. A film is a bulk cell, strained from its own composition's stress-free polar phase. A barrier is its top over the starting state, so it leaves out the larger climb from any lower structure on the way. Barriers have no measured values. The nearest checks against measurements follow, for r²SCAN+rVV10. The steepest slope of a uniform reversal's energy against its polarisation, on the route where it's least, against the coercive fields along c of (111) HfO2 films with Ce, Y or Zr: 7.7 times as large on 5 values (mark 50%). This missed our marks. Films switch by nuclei and moving walls."], "members": [{"member": "n = 0 (Hf32O64)", "r²SCAN+rVV10": 86.2, "r²SCAN": 85.0, "PBEsol": 80.4, "LDA": 79.7, "HSE06": 81.0}, {"member": "n = 1 (Hf30Y2O63)", "r²SCAN+rVV10": 68.9, "r²SCAN": 69.2, "PBEsol": 63.8, "LDA": 60.9, "HSE06": 64.9}, {"member": "n = 2 (Hf28Y4O62)", "note": "Its own record lists a doubt. In LDA, the reversed state of the route by the tetragonal structure relaxed to a structure nearer to the cubic phase.", "r²SCAN+rVV10": 40.6, "r²SCAN": 44.4, "PBEsol": 37.3, "HSE06": 39.8}], "agreement": {"margin": 2.0, "all methods": {"on_each_member's_sign": {"agree": 3, "disagree": 0}, "on_each_pair's_order": {"agree": 3, "disagree": 0}}, "r²SCAN against r²SCAN+rVV10": {"on_each_member's_sign": {"agree": 3, "disagree": 0}, "on_each_pair's_order": {"agree": 3, "disagree": 0}, "mean_difference": 0.967, "mean_absolute_difference_as_percent_of_the_mean_size": 2.7, "mean_absolute_difference_in_changes_between_members_as_percent_of_their_mean_size": 11.0}, "PBEsol against r²SCAN+rVV10": {"on_each_member's_sign": {"agree": 3, "disagree": 0}, "on_each_pair's_order": {"agree": 3, "disagree": 0}, "mean_difference": -4.73, "mean_absolute_difference_as_percent_of_the_mean_size": 7.3, "mean_absolute_difference_in_changes_between_members_as_percent_of_their_mean_size": 5.5}, "HSE06 against r²SCAN+rVV10": {"on_each_member's_sign": {"agree": 3, "disagree": 0}, "on_each_pair's_order": {"agree": 3, "disagree": 0}, "mean_difference": -3.33, "mean_absolute_difference_as_percent_of_the_mean_size": 5.1, "mean_absolute_difference_in_changes_between_members_as_percent_of_their_mean_size": 9.6}, "LDA against r²SCAN+rVV10": {"on_each_member's_sign": {"agree": 2, "disagree": 0}, "on_each_pair's_order": {"agree": 1, "disagree": 0}, "mean_difference": -7.25, "mean_absolute_difference_as_percent_of_the_mean_size": 9.3, "mean_absolute_difference_in_changes_between_members_as_percent_of_their_mean_size": 8.7}}}, {"quantity": "the barrier to uniform reversal across the cation planes, in meV per formula unit", "methods_and_checks": ["DFT, from structures that the learned potential PET-MAD proposed. Each semilocal functional has its own relaxations, and any other method is a single point on those of r²SCAN+rVV10. A film is a bulk cell, strained from its own composition's stress-free polar phase. A barrier is its top over the starting state, so it leaves out the larger climb from any lower structure on the way. Barriers have no measured values. The nearest checks against measurements follow, for r²SCAN+rVV10. The steepest slope of a uniform reversal's energy against its polarisation, on the route where it's least, against the coercive fields along c of (111) HfO2 films with Ce, Y or Zr: 7.7 times as large on 5 values (mark 50%). This missed our marks. Films switch by nuclei and moving walls."], "members": [{"member": "n = 0 (Hf32O64)", "r²SCAN+rVV10": 171.1, "r²SCAN": 184.4, "PBEsol": 173.4, "LDA": 171.7, "HSE06": 200.3}, {"member": "n = 1 (Hf30Y2O63)", "r²SCAN+rVV10": 165.1, "r²SCAN": 176.2, "PBEsol": 165.1, "LDA": 164.0, "HSE06": 191.4}, {"member": "n = 2 (Hf28Y4O62)", "r²SCAN+rVV10": 184.2, "r²SCAN": 192.7, "PBEsol": 179.1, "LDA": 180.1, "HSE06": 206.1}], "agreement": {"margin": 2.0, "all methods": {"on_each_member's_sign": {"agree": 3, "disagree": 0}, "on_each_pair's_order": {"agree": 3, "disagree": 0}}, "r²SCAN against r²SCAN+rVV10": {"on_each_member's_sign": {"agree": 3, "disagree": 0}, "on_each_pair's_order": {"agree": 3, "disagree": 0}, "mean_difference": 11.0, "mean_absolute_difference_as_percent_of_the_mean_size": 6.3, "mean_absolute_difference_in_changes_between_members_as_percent_of_their_mean_size": 25.1}, "PBEsol against r²SCAN+rVV10": {"on_each_member's_sign": {"agree": 3, "disagree": 0}, "on_each_pair's_order": {"agree": 3, "disagree": 0}, "mean_difference": -0.933, "mean_absolute_difference_as_percent_of_the_mean_size": 1.4, "mean_absolute_difference_in_changes_between_members_as_percent_of_their_mean_size": 38.7}, "LDA against r²SCAN+rVV10": {"on_each_member's_sign": {"agree": 3, "disagree": 0}, "on_each_pair's_order": {"agree": 3, "disagree": 0}, "mean_difference": -1.53, "mean_absolute_difference_as_percent_of_the_mean_size": 1.1, "mean_absolute_difference_in_changes_between_members_as_percent_of_their_mean_size": 24.6}, "HSE06 against r²SCAN+rVV10": {"on_each_member's_sign": {"agree": 3, "disagree": 0}, "on_each_pair's_order": {"agree": 3, "disagree": 0}, "mean_difference": 25.8, "mean_absolute_difference_as_percent_of_the_mean_size": 14.9, "mean_absolute_difference_in_changes_between_members_as_percent_of_their_mean_size": 38.2}}}, {"quantity": "the barrier on the lowest free path found, in meV per formula unit", "methods_and_checks": ["DFT, from structures that the learned potential PET-MAD proposed. Each semilocal functional has its own relaxations, and any other method is a single point on those of r²SCAN+rVV10. A film is a bulk cell, strained from its own composition's stress-free polar phase. A barrier is its top over the starting state, so it leaves out the larger climb from any lower structure on the way. On a free path the rows of atoms needn't reverse in step, so its barrier depends on the cell's size. The main method is r²SCAN+rVV10. The other methods have only the saddle that is highest in the main one. Barriers have no measured values. The nearest checks against measurements follow, for r²SCAN+rVV10. The steepest slope of a uniform reversal's energy against its polarisation, on the route where it's least, against the coercive fields along c of (111) HfO2 films with Ce, Y or Zr: 7.7 times as large on 5 values (mark 50%). This missed our marks. Films switch by nuclei and moving walls."], "members": [{"member": "n = 0 (Hf32O64)", "r²SCAN+rVV10": 62.4, "r²SCAN": 66.7, "PBEsol": 61.2, "LDA": 61.1}, {"member": "n = 1 (Hf30Y2O63)", "r²SCAN+rVV10": 51.9, "r²SCAN": 44.2, "PBEsol": 41.0, "LDA": 49.1, "HSE06": 41.2}, {"member": "n = 2 (Hf28Y4O62)", "r²SCAN+rVV10": 36.6, "r²SCAN": 37.2, "PBEsol": 33.8, "LDA": 31.5, "HSE06": 34.5}]}, {"quantity": "the polarisation that reverses by the tetragonal structure, in μC/cm²", "methods_and_checks": ["DFT, from structures that the learned potential PET-MAD proposed. Each semilocal functional has its own relaxations, and any other method is a single point on those of r²SCAN+rVV10. A film is a bulk cell, strained from its own composition's stress-free polar phase. The nearest checks against measurements follow, for r²SCAN+rVV10. The polarisation by the tetragonal route, against spontaneous ones inferred from Y-doped HfO2 films: 12% off on 3 values (mark 20%). This met our marks. That polarisation, against √3 times the remanent one of (111) HfO2 films with Ce, Y or Zr: 2.1 times as large on 5 values (mark 20%); the changes are 46% off; 2 of 2 go the right way. This missed our marks. A remanent value counts only the part of a film that is polar and switches."], "members": [{"member": "n = 0 (Hf32O64)", "r²SCAN+rVV10": 53.9, "r²SCAN": 52.1, "PBEsol": 54.4, "LDA": 56.8}, {"member": "n = 1 (Hf30Y2O63)", "r²SCAN+rVV10": 49.0, "r²SCAN": 47.4, "PBEsol": 49.6, "LDA": 51.7}, {"member": "n = 2 (Hf28Y4O62)", "note": "Its own record lists a doubt. In LDA, the reversed state of the route by the tetragonal structure relaxed to a structure nearer to the cubic phase.", "r²SCAN+rVV10": 37.4, "r²SCAN": 36.9, "PBEsol": 38.0}], "agreement": {"margin": 0.3, "all methods": {"on_each_member's_sign": {"agree": 3, "disagree": 0}, "on_each_pair's_order": {"agree": 3, "disagree": 0}}, "r²SCAN against r²SCAN+rVV10": {"on_each_member's_sign": {"agree": 3, "disagree": 0}, "on_each_pair's_order": {"agree": 3, "disagree": 0}, "mean_difference": -1.3, "mean_absolute_difference_as_percent_of_the_mean_size": 2.8, "mean_absolute_difference_in_changes_between_members_as_percent_of_their_mean_size": 7.9}, "PBEsol against r²SCAN+rVV10": {"on_each_member's_sign": {"agree": 3, "disagree": 0}, "on_each_pair's_order": {"agree": 3, "disagree": 0}, "mean_difference": 0.567, "mean_absolute_difference_as_percent_of_the_mean_size": 1.2, "mean_absolute_difference_in_changes_between_members_as_percent_of_their_mean_size": 0.6}, "LDA against r²SCAN+rVV10": {"on_each_member's_sign": {"agree": 2, "disagree": 0}, "on_each_pair's_order": {"agree": 1, "disagree": 0}, "mean_difference": 2.8, "mean_absolute_difference_as_percent_of_the_mean_size": 5.4, "mean_absolute_difference_in_changes_between_members_as_percent_of_their_mean_size": 4.1}}}, {"quantity": "the polarisation that reverses across the cation planes, in μC/cm²", "methods_and_checks": ["DFT, from structures that the learned potential PET-MAD proposed. Each semilocal functional has its own relaxations, and any other method is a single point on those of r²SCAN+rVV10. A film is a bulk cell, strained from its own composition's stress-free polar phase. The nearest checks against measurements follow, for r²SCAN+rVV10. The polarisation by the tetragonal route, against spontaneous ones inferred from Y-doped HfO2 films: 12% off on 3 values (mark 20%). This met our marks. That polarisation, against √3 times the remanent one of (111) HfO2 films with Ce, Y or Zr: 2.1 times as large on 5 values (mark 20%); the changes are 46% off; 2 of 2 go the right way. This missed our marks. A remanent value counts only the part of a film that is polar and switches."], "members": [{"member": "n = 0 (Hf32O64)", "r²SCAN+rVV10": 68.1, "r²SCAN": 69.3, "PBEsol": 67.7, "LDA": 67.4}, {"member": "n = 1 (Hf30Y2O63)", "r²SCAN+rVV10": 67.5, "r²SCAN": 68.5, "PBEsol": 67.1, "LDA": 67.0}, {"member": "n = 2 (Hf28Y4O62)", "r²SCAN+rVV10": 70.3, "r²SCAN": 70.5, "PBEsol": 70.0, "LDA": 71.0}], "agreement": {"margin": 0.3, "all methods": {"on_each_member's_sign": {"agree": 3, "disagree": 0}, "on_each_pair's_order": {"agree": 3, "disagree": 0}}, "r²SCAN against r²SCAN+rVV10": {"on_each_member's_sign": {"agree": 3, "disagree": 0}, "on_each_pair's_order": {"agree": 3, "disagree": 0}, "mean_difference": 0.8, "mean_absolute_difference_as_percent_of_the_mean_size": 1.2, "mean_absolute_difference_in_changes_between_members_as_percent_of_their_mean_size": 35.7}, "PBEsol against r²SCAN+rVV10": {"on_each_member's_sign": {"agree": 3, "disagree": 0}, "on_each_pair's_order": {"agree": 3, "disagree": 0}, "mean_difference": -0.367, "mean_absolute_difference_as_percent_of_the_mean_size": 0.5, "mean_absolute_difference_in_changes_between_members_as_percent_of_their_mean_size": 3.6}, "LDA against r²SCAN+rVV10": {"on_each_member's_sign": {"agree": 3, "disagree": 0}, "on_each_pair's_order": {"agree": 3, "disagree": 0}, "mean_difference": -0.167, "mean_absolute_difference_as_percent_of_the_mean_size": 0.9, "mean_absolute_difference_in_changes_between_members_as_percent_of_their_mean_size": 50.0}}}]}